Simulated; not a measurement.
{"formula": "Na2Ca2NpO6", "space_group": "C2/m", "property": "relaxed structure and formation energy", "method": {"name": "r²SCAN+U (U = 1 eV on Np)", "program": "dft", "known_error": "On 18 oxides and halides of Np and Pu in our tests, each left out of the fit of its elements' energies, it missed measured formation enthalpies by 0.04 eV per atom on average, but, partly against estimated enthalpies, it put some halides 0.05 to 0.27 too low."}, "notes": ["A learned potential took the relaxation's first steps, and DFT finished it. No distortion of lower symmetry was looked for, except any that an order of spins or orbitals brings, so the crystal may be unstable against one.", "The values with spin–orbit coupling rest on a further run, with no atom moved and the spins started along c. All the others leave it out.", "The hull is built from a list of measured and predicted phases of these elements, in the same method. Most of those were relaxed by a learned potential and then loosely by DFT, which in a few left the potential's cell as it was.", "The energies of the metals with a U, and of O₂, F₂ and Cl₂, each have a shift that is fitted to measured formation enthalpies.", "A label such as O1 counts that element's sites, in the structure's order.", "The formation energy is relative to bcc Na, fcc Ca, Np's fitted energy and O₂'s fitted energy.", "Our list of phases has no other structure of this formula, so none was compared.", "The moments on neptunium are the spins alone, without the orbital moment, which opposes the spin and is usually as large or larger. The real moments on neptunium, and their order, may be quite different, or they may vanish.", "Neptunium has no stable isotope, so this crystal is radioactive.", "The formation energy isn't corrected for spin–orbit coupling.", "In our tests on NpO₂ and PuO₂, the gap in r²SCAN+U was 0.9 to 1.4 eV too narrow (against the measured gaps in McCleskey et al., J. Appl. Phys. 113, 013515, 2013).", "With spin–orbit coupling a gap in r²SCAN+U is usually too narrow, so it needn't be nearer the real one than the gap without.", "r²SCAN+U can choose the wrong magnetic order, or give one to a crystal that really has none."], "caution": "Some of these results are doubtful; see the notes after them.", "structure": {"cell": {"a": 5.977, "b": 10.051, "c": 5.807, "beta": 109.87}, "sites": [["Na", "4g", 0, 0.1707, 0], ["Ca", "4h", 0, 0.3374, 0.5], ["Np", "2c", 0, 0, 0.5], ["O", "4i", 0.2195, 0, 0.2961], ["O", "8j", 0.2101, 0.1554, 0.7034]], "relaxed_in": "r²SCAN+U (U = 1 eV on Np)", "before_relaxation": {"source": "a calculated one from the Alexandria database", "space_group": "C2/m", "cell": {"a": 6.022, "b": 10.136, "c": 5.912, "beta": 109.27}, "sites": [["Na", "4g", 0, 0.1675, 0], ["Ca", "4h", 0, 0.337, 0.5], ["Np", "2c", 0, 0, 0.5], ["O", "4i", 0.2219, 0, 0.2987], ["O", "8j", 0.2073, 0.1545, 0.7006]]}}, "values": {"formation_energy_eV_per_atom": -2.849, "energy_above_hull_meV_per_atom": 57, "band_gap_eV": 3.03, "gap_is_direct": true, "least_direct_gap_eV": 3.03, "density_g_per_cm3": 4.65, "volume_Å3_per_atom": 14.91, "magnetic_order": "ferromagnetic", "kind_of_order_is_decided_in_this_method": false, "net_moment_μB_per_formula_unit": 1.0, "band_gap_with_spin_orbit_eV": 2.68, "dimensions_of_bonding": 3, "is_polar": false, "nearest_neighbours_Å": {"Np–O": 2.04, "Ca–O": 2.3, "Na–O": 2.46}, "neighbours": {"Na": "6 O (2 at 2.46, 2 at 2.47 and 2 at 2.65 Å) [NaO₆ octahedron, angles 75 to 100°]", "Ca": "6 O (2 at 2.30, 2 at 2.35 and 2 at 2.41 Å) [CaO₆ octahedron, angles 74 to 104°]", "Np": "6 O (2 at 2.04 and 4 at 2.10 Å) [NpO₆ octahedron, angles 84 to 96°]", "O1": "1 Np at 2.04 Å, 2 Ca at 2.35 Å and 2 Na at 2.47 Å", "O2": "1 Np at 2.10 Å, 2 Ca at 2.30 and 2.41 Å and 2 Na at 2.46 and 2.65 Å"}, "shortest_distances_of_other_pairs_Å": {"Ca–Ca": 3.27, "Na–Ca": 3.35, "Na–Np": 3.37, "Na–Na": 3.39, "Ca–Np": 3.39}, "lowest_mixture_of_other_formulas": [{"formula": "Ca3NpO6", "space_group": "R-3", "share_of_atoms": 0.455, "formation_energy_eV_per_atom": -3.321, "structure_is_by_analogy": true}, {"formula": "Na4NpO5", "space_group": "I4/m", "share_of_atoms": 0.455, "formation_energy_eV_per_atom": -2.414, "structure_is_from": "the Materials Project"}, {"formula": "CaO", "space_group": "Fm-3m", "share_of_atoms": 0.091, "formation_energy_eV_per_atom": -3.293, "structure_is_from": "the Materials Project"}], "energy_above_that_mixture_meV_per_atom": 57}, "notes_on_the_results": {"notes": ["The lowest orders that were compared lie within 1 meV per magnetic atom of each other, so in this method the crystal would order only below about 10 K, if at all, unless other pairs of spins couple more strongly.", "Through its 6 O, Na shares edges with 3 Na, 4 Ca and 2 Np, and corners with 4 Ca and 2 Np. Through its 6 O, Ca shares edges with 4 Na, 3 Ca and 3 Np, and corners with 4 Na. Through its 6 O, Np shares edges with 4 Na and 6 Ca, and corners with 4 Na.", "The magnetic order is undecided, since the lowest states are too close to rank with confidence.", "Occupations of the f shells' natural orbitals, out of 1 for each spin, with U = 1 eV on Np: Np, majority 1.00, 0.40, 0.36, 0.35, 0.14, 0.13 × 2 and minority 0.29, 0.26, 0.24, 0.13, 0.12 × 2, 0.00. These 5f orbitals are found without spin–orbit coupling, which would mix them, so the real states are combinations of them.", "The electrons with a U may settle in several states, and this is the lowest that a search found in this cell.", "The band gap is direct, at the zone-boundary point k = (0, 1, 0). Both edges of the gap belong to the majority spin. The valence bands are as high at the zone-boundary point k = (0, 0, 0.5), to within 0.01 eV. Here k is in the reciprocal axes of the conventional cell."]}, "run_times": {"relaxation_and_ground_state": ["The learned potential PET-OMat, first guess at the structure, which DFT may not use (11 atoms): 7 s on 4 vCPUs (AMD EPYC).", "r²SCAN+U single point, 9 runs: from 19 s (11 atoms, 36 k-points, spin-polarised, light settings) to 50 s (22 atoms, 32 k-points, spin-polarised, light settings) on 4 vCPUs (Intel Xeon), summing to 4.6 min.", "r²SCAN+U single point, 5 runs (spin-polarised): from 15 s (22 atoms, 32 k-points, light settings) to 60 s (22 atoms, 147 k-points) on 16 vCPUs, summing to 2.2 min.", "r²SCAN+U search for the lowest filling of the orbitals, 2 runs (11 atoms, 3×3×3 k-mesh, spin-polarised, light settings): 19 to 92 s each on 4 vCPUs (Intel Xeon).", "r²SCAN+U relaxation (11 atoms, 63 k-points, spin-polarised, 7 steps): 36 s on 16 vCPUs (Intel Xeon).", "r²SCAN+U single point with band energies, 2 runs (11 atoms, 294 k-points, spin-polarised): 32 s (bands at 44 k-points) and 61 s (bands at 97 k-points) on 16 vCPUs (Intel Xeon).", "r²SCAN+U single point with band energies (11 atoms, 36 k-points, bands at 15 k-points, spin-polarised): 36 s on 4 vCPUs (Intel Xeon).", "r²SCAN+U+SOC single point with band energies, 2 runs (11 atoms, 36 k-points): 56 s (bands at 15 k-points) and 95 s (with a search for the band edges over many further k-points) on 16 vCPUs (Intel Xeon).", "Together these used 2.3 vCPU-hours."]}}